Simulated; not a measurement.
{"formula": "BaTiO3", "space_group": "R3m", "property": "doping limits", "method": {"name": "r²SCAN supercells of the charged native defects, at one k-point, corrected for their size, and set against HSE06's band edges, with the energies of some that come near setting a limit from a larger supercell of 130 atoms", "program": "VASP 6.6.1, with our DFT code for the band edges and the permittivity, and pydefect 0.10.1 for the correction", "known_error": "Where two crystals' limits differed by 0.75 eV or more, the one with the lower value had reached the higher measured carrier density in 26 of 26 p-type pairs, mostly against three oxides, and 36 of 47 n-type ones, and in wide gaps the limits can be too hopeful by 0.7 eV or more."}, "notes": ["The limits are from vacancies of Ba, Ti and O; interstitial Ba, Ti and O; the antisites O on Ba, O on Ti, Ba on O, Ti on O and Ti on Ba. Net charges are in brackets, with any spin. With its electrons paired, each is taken at its usual charges, or, if it has none, at growing charges of both signs, up to one that is too great for it, and beyond 4 only as far as its ions' full charges lead. Unpaired electrons are tried where one of those states has a level for them. A listed state needn't be the defect's stable one anywhere in the gap, and at a high charge may include carriers that the host traps beside it. The supercell has 60 atoms, and its images lie 9.8 Å apart. There, at one mean-value k-point, away from Γ, VASP relaxed 55 defect structures with PBEsol, and then, with r²SCAN, each defect's best at each charge that it held. A relaxation stops, often at its first step in the second functional, once it is predicted to gain under 4 meV more in the first or 8 meV in the second, and that gain is counted. One that runs out of steps may have up to 50 meV left. The size correction (after Kumagai and Oba) uses a static permittivity of 24 to 46 by axis.", "A limit is the Fermi level at which the first of these native defects costs nothing, and says nothing of whether a dopant dissolves or is shallow.", "Aligned by the mean electrostatic potential, HSE06's valence-band top lies 0.71 eV below r²SCAN's, and its conduction-band bottom 0.42 eV above r²SCAN's, whose gap is 2.82 eV with the supercell's settings. HSE06 can make a gap this wide too narrow, and both limits too hopeful. In our tests the limits were up to 0.7 eV too hopeful in main-group oxides and nitrides, and the gaps fell shortest in salts, while those of titanates and a tantalate were about right. The chemical potentials are bounded by the crystal's competing phases, calculated in our DFT code with r²SCAN at 0 K, and by O₂ at 1000 K and 1 bar, with free energies from CODATA and the NIST-JANAF tables. Any lower form of its own formula is ignored.", "The remaining notes are on the crystal's structure and ground state.", "The gap in r²SCAN is typically 20 to 30% too narrow, by our tests."], "caution": "Some of these results are doubtful; see the notes after them.", "values": {"host_band_gap_eV": 3.96, "p_type_limit_above_valence_band_eV": 1.06, "n_type_limit_below_conduction_band_eV": -0.58, "growth_for_these_limits": "the best for each doping", "are_only_lower_bounds": true}, "structure": {"cell": {"a": 5.68, "c": 6.994}, "sites": [["Ba", "3a", 0, 0, 0], ["Ti", "3a", 0, 0, 0.4865], ["O", "9b", 0.1635, 0.8365, 0.3496]], "relaxed_in": "r²SCAN", "starting_structure": "a measured one from the Crystallography Open Database"}, "ground_state": {"method": "r²SCAN", "program": "our DFT code", "energy_above_hull_meV_per_atom": 0, "magnetic_order": "none"}, "notes_on_the_results": {"notes": ["With r²SCAN, VASP also relaxed the defects that come within 0.2 eV of setting a limit in a larger supercell, of 130 atoms whose images lie 12.7 Å apart, and corrected them likewise. That changed their energies by 0.00 eV for the O vacancy (2+) and +0.30 eV for the Ti vacancy (4−). The results include those changes, while the structures and the other defects' energies are the first cell's. The first cell alone gave a p-type limit of 1.05 eV and an n-type limit of −0.51 eV. In our tests, doubling the cell once more moved such defects' pinning levels by 0.03 eV on average, either way, and by 0.16 at most.", "p-type limit: 1.06 eV, counted from the valence-band top into the gap. With the Fermi level there, the O vacancy (2+) costs nothing. This is in the growth that favours p-type doping most, with chemical potentials, counted from the elements at 0 K, of −4.86 eV for Ba, −8.88 eV for Ti and −1.10 eV for O, in equilibrium with O₂ gas at 1000 K and 1 bar and solid Ba₂TiO₄ from the Materials Project.", "In that growth, with the Fermi level at the valence-band top, the formation energies, in the order in which the donors would pin it, are −2.11 eV for the O vacancy (2+), 0.63 eV for interstitial Ti (4+), 0.73 eV for Ti on Ba (2+), 2.20 eV for Ti on O (5+, spin 1/2), 2.59 eV for Ba on O (4+), 4.94 eV for Ti on O (4+), 6.77 eV for interstitial Ba (3+, spin 1/2), 8.03 eV for Ti on O (3+, spin 1/2), 3.41 eV for Ti on Ba (+, spin 1/2), 7.98 eV for interstitial Ba (2+), 5.01 eV for O on Ba (+, spin 1/2) and 11.44 eV for Ti on O (2+). For Ti on O (6+) there is only a rough estimate from PBEsol, by which it would pin the Fermi level later. Around the O vacancy (2+), its 2 nearest Ti (at first 1.87 to 2.16 Å away) move about 0.25 Å outwards.", "n-type limit: −0.58 eV, counted from the conduction-band bottom into the gap, and so inside the band. Only with the Fermi level there would the Ti vacancy (4−) cost nothing. In a gap this wide, the error in that edge leaves it open whether n-type doping is hindered. This is in the growth that favours n-type doping most, with chemical potentials, counted from the elements at 0 K, of −0.55 eV for Ba, −0.27 eV for Ti and −5.41 eV for O, in equilibrium with solid Ti₂O from the Materials Project and solid Ba₂TiO₄ from the Materials Project.", "In that growth, with the Fermi level at the conduction-band bottom, the formation energies, in the order in which the acceptors would pin it, are 2.32 eV for the Ti vacancy (4−), 2.70 eV for the Ba vacancy (2−), 5.68 eV for O on Ba (4−), 9.23 eV for O on Ti (4−), 4.67 eV for interstitial O (2−), 8.22 eV for O on Ba (3−, spin 1/2), 11.85 eV for O on Ti (3−, spin 1/2), 9.68 eV for O on Ba (2−), 6.72 eV for interstitial O (−, spin 1/2), 13.87 eV for O on Ti (2−), 12.09 eV for O on Ba (−, spin 1/2) and 15.95 eV for O on Ti (−, spin 1/2). Around the Ti vacancy (4−), its 6 nearest O (at first 1.87 to 2.16 Å away) move about 0.25 Å outwards.", "O on Ba (2+), O on Ti (2+) and O on Ti (+) are left out, since each doesn't hold that charge here, and takes electrons from the valence band or from distant atoms. Ba on O (2+), O on Ti (6−), O on Ti (5−), Ba on O (2−), Ba on O (−), Ti on O (2−) and Ti on O (−) are left out, since each doesn't hold that charge here, and gives electrons to the conduction band or to distant atoms. Whether a defect holds a charge was tested only in PBEsol or r²SCAN, so a state that is left out might be held with the Fermi level between r²SCAN's band edge and HSE06's. The n-type limit lies beyond r²SCAN's own band edge, so such a state could pin the Fermi level sooner.", "A self-trapped electron in the perfect crystal, which isn't counted here, costs nothing with the Fermi level 0.27 eV below the conduction-band bottom, so by this method it pins the Fermi level there first."]}, "run_times": {"this_property": ["Our DFT code, r²SCAN single point, 2 runs (5 atoms): 6 s (128 k-points) and 8 s (9×9×9 k-mesh) on 4 vCPUs (AMD EPYC).", "Our DFT code, HSE06 single point with band energies (5 atoms, 128 k-points, bands at 2 k-points): 14 s on 16 vCPUs (AMD EPYC).", "Our DFT code, r²SCAN single point with band energies (5 atoms, 250 k-points, bands at 4 k-points): 6 s on 4 vCPUs (AMD EPYC).", "Our DFT code, r²SCAN DFPT Γ-point phonons, permittivity and Born charges with their ground state (5 atoms, 128 k-points, 128-point k-mesh for the density and further k-points of its own for the field's response): 19 s on 4 vCPUs (AMD EPYC).", "pydefect, finite-size charge corrections, 81 runs: 1 to 4 s each on 4 vCPUs, summing to 3.3 min.", "Its runs, timed or not, include those on the perfect crystal, and any on an element, but not those behind its hull of competing phases."]}}